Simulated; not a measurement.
{"formula": "Rb3EuSb2O6", "space_group": "P-3m1", "property": "relaxed structure and formation energy", "method": {"name": "r²SCAN", "program": "dft", "known_error": "On oxides and halides in our tests, it missed measured formation enthalpies by 0.07 eV per atom and volumes by 1% on average. Its competing phases and elements may have used any of our builds. Put on one zero, their energies agreed within 0.13 meV per atom in nine of ten, but about one magnetic run in fifty ended in another state."}, "notes": ["A learned potential took the relaxation's first steps, and DFT finished it. No distortion of lower symmetry was looked for, except any that an order of spins or orbitals brings, so the crystal may be unstable against one.", "The values with spin–orbit coupling rest on a further run, with no atom moved and the spins started along c. All the others leave it out.", "The hull is built from a list of measured and predicted phases of these elements, in the same method. Most of those were relaxed by a learned potential and then loosely by DFT, which in a few left the potential's cell as it was.", "A label such as Rb1 counts that element's sites, in the structure's order.", "Our list of phases has no other structure of this formula, so none was compared.", "r²SCAN puts Eu's filled 4f levels too high, which narrows the gap of a compound of divalent Eu or closes it, and its volume can be 5% too small. It also binds trivalent Eu too weakly, by about 0.6 eV for each Eu atom beyond its usual error, in our test against measurement.", "Beside the open 4f shell of trivalent Ce, Eu or Yb, the gap in r²SCAN usually opens at the 4f levels, and was 4 to 8 times too narrow in our tests on five oxides.", "r²SCAN can choose the wrong magnetic order, or give one to a crystal that really has none."], "caution": "Some of these results are doubtful; see the notes after them.", "structure": {"cell": {"a": 6.205, "c": 7.461}, "sites": [["Rb", "1a", 0, 0, 0], ["Rb", "2d", "1/3", "2/3", 0.3445], ["Eu", "1b", 0, 0, 0.5], ["Sb", "2d", "1/3", "2/3", 0.807], ["O", "6i", 0.1748, 0.8252, 0.6841]], "relaxed_in": "r²SCAN", "before_relaxation": {"source": "a guess, made by putting other elements into another crystal's structure, and relaxing or resizing it with learned potentials", "space_group": "P-3m1", "cell": {"a": 6.184, "c": 7.504}, "sites": [["Rb", "1a", 0, 0, 0], ["Rb", "2d", "1/3", "2/3", 0.3444], ["Eu", "1b", 0, 0, 0.5], ["Sb", "2d", "1/3", "2/3", 0.8082], ["O", "6i", 0.1745, 0.8255, 0.6848]]}}, "values": {"formation_energy_eV_per_atom": -2.006, "energy_above_hull_meV_per_atom": 0, "cohesive_energy_eV_per_atom": 4.22, "band_gap_eV": 0.55, "gap_is_direct": false, "least_direct_gap_eV": 0.62, "density_g_per_cm3": 4.99, "volume_Å3_per_atom": 20.73, "magnetic_order": "ferromagnetic", "kind_of_order_is_decided_in_this_method": false, "net_moment_μB_per_formula_unit": 6.0, "formation_energy_with_spin_orbit_eV_per_atom": -2.007, "band_gap_with_spin_orbit_eV": 0.53, "dimensions_of_bonding": 3, "is_polar": false, "nearest_neighbours_Å": {"Sb–O": 1.93, "Eu–O": 2.33, "Rb–O": 3.01}, "neighbours": {"Rb1": "6 O at 3.01 Å", "Rb2": "9 O (3 at 3.05 and 6 at 3.11 Å)", "Eu": "6 O at 2.33 Å [EuO₆ octahedron]", "Sb": "3 O at 1.93 Å [SbO₃ trigonal pyramid]", "O": "1 Sb at 1.93 Å, 1 Eu at 2.33 Å and 4 Rb (1 at 3.01, 1 at 3.05 and 2 at 3.11 Å)"}, "shortest_distances_of_other_pairs_Å": {"Rb–Sb": 3.45, "Rb–Eu": 3.73}, "lowest_mixture_of_other_formulas": [{"formula": "Rb4Sb2O5", "space_group": "Pnma", "share_of_atoms": 0.658, "formation_energy_eV_per_atom": -1.651, "structure_is_from": "the Materials Project"}, {"formula": "Eu5Sb3O14", "space_group": "R-3m", "share_of_atoms": 0.235, "formation_energy_eV_per_atom": -2.626, "structure_is_by_analogy": true}, {"formula": "Eu7SbO12", "space_group": "I2_12_12_1", "share_of_atoms": 0.086, "formation_energy_eV_per_atom": -2.964, "structure_is_by_analogy": true}, {"formula": "RbSb", "space_group": "P2_1/c", "share_of_atoms": 0.021, "formation_energy_eV_per_atom": -0.579, "structure_is_from": "the Materials Project"}], "energy_above_that_mixture_meV_per_atom": -36}, "notes_on_the_results": {"notes": ["The lowest orders that were compared lie within 1 meV per magnetic atom of each other, so in this method the crystal would order only below about 10 K, if at all, unless other pairs of spins couple more strongly.", "Through its 6 O, Eu shares corners with 6 Sb. Through its 3 O, Sb shares corners with 3 Eu. That count leaves out Rb.", "The formation energy is relative to bcc Rb, distorted bcc Eu (antiferromagnetic in r²SCAN), rhombohedral Sb and O₂ molecules.", "The relaxed crystal is itself among the listed phases, one built by analogy with a form of Rb₃LaSb₂O₆.", "Its Eu has a moment of about 6 μB, which marks it as trivalent, or nearly so. The real trivalent ion has no moment in its ground state, since its orbital moment, which is left out here, cancels its spin. r²SCAN also puts its one empty majority-spin 4f level at or just above the Fermi level, which closes any real gap or makes it far too narrow.", "The magnetic order is undecided, since the lowest states are too close to rank with confidence.", "The band gap is indirect, from a point near k = (0, 0.4, 0.29) to H. Both edges of the gap belong to the majority spin. The least direct gap within one spin lies at M. Here k is in the reciprocal axes of the conventional cell."]}, "run_times": {"relaxation_and_ground_state": ["The learned potential PET-OMat, first guess at the structure, which DFT may not use (12 atoms): 8 s on 4 vCPUs (Intel Xeon).", "r²SCAN single point, 4 runs (12 atoms, spin-polarised): from 14 s (36 k-points) to 36 s (144 k-points) on 4 vCPUs (Intel Xeon), summing to 98 s.", "r²SCAN single point, 4 runs (24 atoms, spin-polarised): from 6 s (50 k-points, light settings) to 26 s (72 k-points, light settings) on 16 vCPUs, summing to 53 s.", "r²SCAN relaxation (12 atoms, 100 k-points, spin-polarised, 6 steps): 21 s on 16 vCPUs (Intel Xeon).", "r²SCAN single point with band energies, 2 runs (12 atoms, 144 k-points, spin-polarised): 12 s (bands at 44 k-points) and 23 s (bands at 87 k-points) on 16 vCPUs (Intel Xeon).", "r²SCAN single point with band energies (12 atoms, 4×4×4 k-mesh, bands at 17 k-points, spin-polarised): 25 s on 4 vCPUs (Intel Xeon).", "r²SCAN+SOC single point with band energies (12 atoms, 4×4×4 k-mesh, bands at 17 k-points): 25 s on 16 vCPUs (Intel Xeon).", "Together these used 44 vCPU-minutes."]}}